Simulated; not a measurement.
{"formula": "Ge2SeS", "space_group": "R3m", "property": "band gap under pressure", "method": {"name": "r²SCAN+rVV10, from cells of slightly less and more volume with the shape and atoms relaxed, at 0 K", "program": "dft", "known_error": "In our tests of r²SCAN on nine mostly stiff crystals without moments, the gap's dE/d ln V was on average 1.0 eV from the measured one and its dE/dP 7 meV per GPa, though a soft crystal's error per GPa can be many times that."}, "notes": ["Its molecules, chains or layers are only weakly bound to one another, so the modulus, and any slope per GPa, is rough."], "caution": "Some of these results are doubtful; see the notes after them.", "structure": {"cell": {"a": 3.591, "c": 26.787}, "sites": [["Ge", "3a", 0, 0, 0], ["Ge", "3a", 0, 0, 0.164], ["Se", "3a", 0, 0, 0.5513], ["S", "3a", 0, 0, 0.3819]], "relaxed_in": "r²SCAN+rVV10", "starting_structure": "a calculated one from the Alexandria database"}, "values": {"gap_slope_with_pressure_meV_per_GPa": -610, "gap_slope_with_log_volume_eV": 8.46, "least_direct_gap_slope_with_log_volume_eV": null, "hydrostatic_bulk_modulus_GPa": 13.9}, "ground_state": {"method": "r²SCAN+rVV10", "program": "dft", "energy_above_hull_meV_per_atom": 96, "band_gap_eV": 0.38, "magnetic_order": "none"}, "notes_on_the_results": {"notes": ["With 1% less and more volume (steps of 0.01 in ln V), and the shape and atoms relaxed, the pressure changes by +0.14 and −0.14 GPa, which is a bulk modulus of 13.9 GPa. Each 1% of volume changes a by −0.07% and c by 1.14%.", "The r²SCAN+rVV10 gap changes by −83 meV when squeezed and by +86 meV when stretched, so dE/d ln V is 8.46 eV and dE/dP is −609.6 meV per GPa.", "The least direct gap changes by −42 meV when squeezed and by +50 meV when stretched. Those make no single slope. The squeezed side alone gives a dE/d ln V of 4.24 eV and the stretched side 4.97, and neither counts as a result.", "The remaining notes are on the crystal's structure and ground state.", "Another structure of this formula, one from the Materials Project in space group Pmc2_1, lies 65 meV per atom below the crystal.", "In r²SCAN+rVV10, a gap as narrow as this crystal's is often half the real one, or less."]}, "run_times": {"this_property": ["r²SCAN+rVV10 relaxation in a fixed cell, 5 runs (4 atoms, 432 k-points): from 11 s (1 step) to 26 s (5 steps) on 4 vCPUs (AMD EPYC), summing to 91 s.", "r²SCAN+rVV10 single point with band energies, 3 runs (4 atoms, 338 k-points): from 8 s (bands at 41 k-points) to 9 s (bands at 38 k-points) on 4 vCPUs (AMD EPYC), summing to 25 s.", "Together these used 7.7 vCPU-minutes."]}}